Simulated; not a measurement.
{"formula": "La3Al4Ge6", "space_group": "P-3m1", "property": "surface energy and work function", "of": {"face": "(0 0 0 1)", "terminations": ["Al, with Ge at 0.67 Å and La at 2.64 Å beneath it as cut", "Al, with Ge at 0.64 Å and La at 2.56 Å beneath it as cut"]}, "method": {"name": "r²SCAN on a slab", "program": "dft", "known_error": "In our r²SCAN tests, work functions were 0.2 eV too low on average and up to 0.7 (37 faces of 16 crystals), and five elements' mean surface energies within 21% of measurement; compounds' are untested."}, "notes": ["The surface stress is rough: in our test on one face of a metal, it went from 0.8 to 1.9 N/m with the mesh and the thickness.", "The slab's two sides differ, so its energy and stress are their means, and any pair of numbers is in the order of the terminations.", "The slab is bare and stoichiometric. A learned potential (PET-OMat) chose its cut and starting positions, from which r²SCAN relaxed it, with its middle held. A reconstruction may have been missed, and no other thickness was tried."], "structure": {"cell": {"a": 4.308, "c": 18.486}, "sites": [["La", "1a", 0, 0, 0], ["La", "2c", 0, 0, 0.3844], ["Al", "2d", "1/3", "2/3", 0.1385], ["Al", "2d", "1/3", "2/3", 0.7585], ["Ge", "2d", "1/3", "2/3", 0.2776], ["Ge", "2d", "1/3", "2/3", 0.5087], ["Ge", "2d", "1/3", "2/3", 0.8964]], "relaxed_in": "r²SCAN", "starting_structure": "a guess, made by putting other elements into another crystal's structure, and relaxing or resizing it with learned potentials", "slab": {"atoms": 13, "thickness_A": 18.5, "surface_cell": {"a": 4.31, "b": 4.31, "gamma": 120.0}}}, "values": {"mean_surface_energy_J_per_m2": 0.82, "work_function_eV": [4.23, 4.26], "mean_tensile_surface_stress_averaged_over_directions_N_per_m": 1.5, "outer_atoms_move_out_from_slab_middle_A": [{"Al": -0.18}, {"Al": -0.16}]}, "ground_state": {"method": "r²SCAN", "program": "dft", "energy_above_hull_meV_per_atom": 3, "magnetic_order": "none"}, "notes_on_the_results": {"notes": ["The cut breaks 12.4 Al–Ge (2.55 to 2.57 Å) bonds per nm², besides 18.7 Al–Al (3.13 Å) contacts, for the two new faces together."]}, "run_times": {"this_property": ["The learned potential PET-OMat, first guess at the structure, which DFT may not use (13 atoms): 9 s on 4 vCPUs (Intel Xeon).", "The learned potential PET-OMat, screening and relaxations of candidate slabs, 3 runs (at most 112 atoms): from 26 s (1 face) to 5.5 min (15 faces) on 16 vCPUs (AMD EPYC), summing to 7.5 min.", "r²SCAN relaxation in a fixed cell, 5 runs (cell with vacuum): from 8 s (13 atoms, 81 k-points, 4 steps) to 4.0 min (78 atoms, 10 k-points, 7 steps) on 16 vCPUs, summing to 9.0 min.", "r²SCAN single point, 8 runs: from 7 s (13 atoms, 676 k-points) to 4.2 min (26 atoms, 378 k-points) on 16 vCPUs, summing to 13 min.", "r²SCAN single point (13 atoms, 169 k-points, cell with vacuum): 38 s on 4 vCPUs (Intel Xeon).", "Together these used 7.9 vCPU-hours.", "These runs were for 5 cuts of its faces together."]}}